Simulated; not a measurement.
{"title": "Electromigration barriers: the Cu adatom on Cu2Al3(11-20)", "crystal": {"formula": "Cu2Al3", "structure": "D513", "space group": "P-3m1 (164)", "r²SCAN conventional cell's edges in Å, and its angles": [4.102, 4.102, 4.992, 90.0, 90.0, 120.0]}, "face": "An ideal cut, bare and relaxed, with no search for a reconstruction or segregation. It has Al and Cu outermost. Of the 5 densest lattice planes that were compared, this has the lowest r²SCAN surface energy, as the mean of a cut's two sides.", "method": "Plane-wave PAW DFT, in a periodic slab of 100 atoms, 8.4 Å thick, with its lowest layers held, about 15 Å of vacuum and a dipole correction, at the perfect crystal's lattice at 0 K, with no spin–orbit coupling or zero-point energy. The learned potential PET-MAD proposed the starting structures, and gives none of the values. Structures and vibrations are r²SCAN's, without spin, with 0.25 eV of Gaussian smearing and k-points about 0.26 Å⁻¹ apart. Energies are single points on an interpolated mesh that is twice as fine, extrapolated from 0.15 eV of smearing to none, each with a search for lower electronic and magnetic states at 0.26 Å⁻¹. PBEsol and RPBE take those structures, scaled to their own volumes of the crystal. The smooth cutoff's middle is 450 eV in r²SCAN and 360 eV in the others. The vibrations of the saddle of hop 1, the saddle of hop 3 and the saddle of hop 4 were run separately, in 20 minutes on an H100, and aren't among its listed runs.", "lab_check": "This method missed its lab check. The main method differed from 11 measured barriers of a metal's own adatom, on faces of Al, Cu, Ir, Rh and W, by 22% on average (9 too high), and gave no value for 1 more. Our limit for passing is 20%. Vacancies, formation energies and compounds' faces are unchecked.", "our_tests": "In r²SCAN, on pure metals, larger slabs moved 47 defects' easiest barriers on average by 5% of their mean size (0.29 eV at most, and 8 by over 10%), their formation energies by 10% (0.22 eV, and 22), and 39 activation energies by 4% (0.28 eV, and 7). Denser k-points moved barriers and activation energies by under 1% on average, and δD's prefactor by up to twofold. Compounds' faces weren't tested so. A search can miss a lower form or route. ", "about": "As this defect travels it carries 1 Cu atom with it. A migration barrier is the highest saddle of the lowest route found on which the defect advances without end, over the lowest form that has the same atoms, which needn't lie on that route. How much it carries depends on its number too, so the activation energy adds its formation energy, with atoms taken from or given to the bulk. That is an effective energy at 300 °C, with the chemical potentials that the bulk's single defects set at the exact composition. δD is its number per area in equilibrium, with its vibrations' entropy, times its diffusion coefficient and an atom's volume, on a terrace with no steps or thermal expansion. Neither δD nor the activation energy is given where it forms for under 0.15 eV in this slab, since a face with so cheap a defect wouldn't stay as it was cut. Rates are from classical harmonic transition-state theory, with the forms in equilibrium with each other, and are poor for barriers under about 0.15 eV. All methods use r²SCAN's vibrations of all the free atoms, in which any mode under 0.6 THz counts as that, but for a saddle's unstable one. Diffusion is that of a walk on the listed hops. A hop with no prefactor of its own takes that of r²SCAN's limiting one, and a form with no vibrations of its own takes the entropy of r²SCAN's lowest. The walk's count of parallel paths can be threefold off. The temperatures stand for a working chip, an accelerated test and the hottest step in making its wiring, at zero pressure. The current's force isn't calculated here. Lengths are in Å, volumes in Å³, charges in e and moments in μB. Directions have three indices. Bader charges are rough, and are left out where the program found their basins unstable.", "search": {"about": "The potential tried the extra atom's hops, alone and in exchange with a neighbour. The defect could have at most two further misplaced atoms or empty sites, within about 5 Å, and no deeper than 1.6 Å. That width left out its displaced neighbours. A second search, from another seed, went on from the first. It sought no saddle over 7 eV. r²SCAN screened the likely hops by single points, and refined the lowest routes by climbing-image elastic bands.", "on the potential": {"forms": 7, "elastic bands": 120}, "in r²SCAN": {"single points": 22, "relaxations": 7, "elastic bands": 6}}, "effective formation energy of its lowest form, eV": {"r²SCAN": 0.09, "PBEsol": 0.06, "RPBE": -0.02, "spread": "0.11 eV, or 193% of their mean size"}, "supercell": [[9.9833, -7.1044, 0.0], [9.9833, 7.1044, 0.0], [0.0, 0.0, 23.0]], "top layers of the clean face, in r²SCAN": {"Al": {"mean Bader charge": 1.06}, "Cu": {"mean Bader charge": -1.78}}, "forms, with energies over each method's lowest": [{"form": 1, "energy, eV": {"r²SCAN": 0.0, "PBEsol": 0.0, "RPBE": 0.0}, "in r²SCAN": {"parts": [{"part": "Cu adatom", "height over the top": -0.12, "straight beneath": "no atom", "neighbours": {"Al": "2 at 2.51, 2 at 2.54, 2 at 2.56", "Cu": "2 at 2.89, 2 at 2.95"}, "Bader charge": -1.24}], "structure": {"elements, in order": "Al24Cu16Al36Cu25", "positions": [[11.7315, -4.7362, 6.5], [13.2267, -2.3681, 6.5], [0.0, 0.0, 6.5], [11.7315, -1.1841, 8.5509], [3.2434, 1.1841, 8.5509], [9.9833, -3.5522, 8.5509], [6.7399, 2.3681, 6.5], [8.2351, 4.7362, 6.5], [4.9917, 0.0, 6.5], [16.7232, -1.1841, 8.5509], [8.2351, 1.1841, 8.5509], [4.9917, 3.5522, 8.5509], [11.7315, 2.3681, 6.5], [13.2267, 4.7362, 6.5], [9.9833, 0.0, 6.5], [1.7482, -1.1841, 8.5509], [13.2267, 1.1841, 8.5509], [9.9833, 3.5522, 8.5509], [6.7399, -4.7362, 6.5], [8.2351, -2.3681, 6.5], [14.975, 0.0, 6.5], [6.7399, -1.1841, 8.5509], [18.2184, 1.1841, 8.5509], [4.9917, -3.5522, 8.5509], [4.1946, 2.3681, 6.5], [10.7803, -2.3681, 6.5], [14.1779, -1.1841, 8.5509], [10.7803, -5.9203, 8.5509], [9.1863, 2.3681, 6.5], [15.772, -2.3681, 6.5], [9.1863, 5.9203, 8.5509], [5.7887, 1.1841, 8.5509], [14.1779, 2.3681, 6.5], [10.7803, 4.7362, 6.5], [4.1946, -1.1841, 8.5509], [10.7803, 1.1841, 8.5509], [9.1863, -4.7362, 6.5], [5.7887, -2.3681, 6.5], [9.1863, -1.1841, 8.5509], [15.772, 1.1841, 8.5509], [11.7507, -4.7609, 10.6478], [13.2178, -2.3492, 10.6453], [0.0024, 0.0057, 10.6266], [11.7283, -1.2316, 12.7062], [3.2341, 1.1895, 12.7883], [9.9896, -3.532, 12.7579], [11.7315, -4.6842, 14.7941], [13.2963, -2.37, 14.8714], [-0.006, 0.0082, 14.9256], [6.7543, 2.3449, 10.6466], [8.2207, 4.76, 10.6465], [4.9898, -0.0056, 10.6266], [16.7254, -1.1958, 12.7804], [8.2333, 1.1963, 12.7803], [4.9822, 3.5628, 12.7249], [6.7329, 2.3711, 14.7998], [8.2426, 4.7347, 14.8005], [4.9979, -0.0076, 14.9257], [11.7405, 2.3494, 10.6456], [13.2078, 4.761, 10.6478], [9.9758, 0.0019, 10.6311], [1.7581, -1.1894, 12.7882], [13.23, 1.2318, 12.7065], [9.9925, 3.5421, 12.7249], [11.6622, 2.3705, 14.8717], [13.2271, 4.6854, 14.7946], [9.9287, 0.0522, 14.961], [6.7625, -4.7601, 10.6552], [8.2127, -2.3442, 10.6551], [14.983, -0.0014, 10.631], [6.7432, -1.2036, 12.7938], [18.2155, 1.204, 12.7935], [4.9852, -3.572, 12.7578], [6.7206, -4.7494, 14.8289], [8.2547, -2.3548, 14.829], [15.0283, -0.0512, 14.9607], [4.2274, 2.3803, 10.6475], [10.739, -2.3932, 10.6328], [14.2047, -1.1409, 12.6885], [10.746, -5.9395, 12.6949], [4.2654, 2.3813, 14.7606], [10.7574, -2.3149, 14.7771], [9.212, 2.3896, 10.6335], [15.7462, -2.3892, 10.6336], [9.2241, 5.9595, 12.6935], [5.7513, 1.1454, 12.6936], [9.2017, 2.4178, 14.742], [15.7567, -2.4165, 14.7418], [14.2194, 2.3934, 10.6328], [10.7476, 4.7241, 10.6476], [4.2295, -1.1646, 12.6948], [10.7538, 1.1414, 12.6891], [14.2011, 2.3158, 14.7771], [10.71, 4.7238, 14.7607], [9.2267, -4.7145, 10.6597], [5.7485, -2.3898, 10.6599], [9.2096, -1.146, 12.7008], [15.7488, 1.1465, 12.7011], [9.2473, -4.7177, 14.7787], [5.7281, -2.3863, 14.7787], [2.4954, 7.1043, 14.7951]]}}}, {"form": 2, "energy, eV": {"r²SCAN": 0.44, "PBEsol": 0.39, "RPBE": 0.32}, "in r²SCAN": {"parts": [{"part": "Cu on Al's site", "site's depth under the top": 0.1}, {"part": "Al adatom", "height over the top": 0.26, "straight beneath": "no atom", "neighbours": {"Cu": "1 at 2.50, 1 at 2.77, 1 at 3.02, 1 at 3.11", "Al": "1 at 2.69, 1 at 2.73, 1 at 2.76, 1 at 2.79, 1 at 2.93"}}], "the parts' distances from each other, from an antisite's lattice site": [2.29]}}, {"form": 3, "energy, eV": {"r²SCAN": 1.43, "PBEsol": 1.48, "RPBE": 1.15}, "in r²SCAN": {"parts": [{"part": "Cu adatom", "height over the top": 1.62, "straight beneath": "no atom", "neighbours": {"Cu": "1 at 2.35", "Al": "1 at 2.39, 1 at 2.41"}}]}}, {"form": 4, "energy, eV": {"r²SCAN": 1.45, "PBEsol": 1.47, "RPBE": 1.26}, "in r²SCAN": {"parts": [{"part": "Cu adatom", "height over the top": 1.5, "straight beneath": "Al, 3.7 down", "neighbours": {"Cu": "2 at 2.32", "Al": "2 at 2.60"}}]}}, {"form": 5, "energy, eV": {"r²SCAN": 1.63, "PBEsol": 1.65, "RPBE": 1.32}, "in r²SCAN": {"parts": [{"part": "Cu adatom", "height over the top": 1.49, "straight beneath": "no atom", "neighbours": {"Al": "2 at 2.32", "Cu": "2 at 2.58"}}]}}], "hops, with energies likewise": [{"hop": 1, "from form": 3, "to form": 1, "moves": ["Cu goes 3.1 Å"], "saddle, eV": {"r²SCAN": 1.58, "PBEsol": 1.6, "RPBE": 1.22}, "r²SCAN Vineyard prefactor from form 1, THz": 5.5}, {"hop": 2, "from form": 4, "to form": 3, "moves": ["Cu goes 2.06 Å"], "saddle, eV": {"r²SCAN": 1.63, "PBEsol": 1.65, "RPBE": 1.37}, "r²SCAN Vineyard prefactor from form 1, THz": 4.1}, {"hop": 3, "from form": 4, "to form": 2, "moves": ["Cu goes 2.8 Å, from off the sites to Al's site", "Al goes 2.33 Å, from Al's site to off the sites"], "saddle, eV": {"r²SCAN": 1.65, "PBEsol": 1.62, "RPBE": 1.4}, "r²SCAN Vineyard prefactor from form 1, THz": 12.0}, {"hop": 4, "from form": 5, "to form": 2, "moves": ["Cu goes 2.29 Å, from off the sites to Al's site", "Al goes 2.11 Å, from Al's site to off the sites"], "saddle, eV": {"r²SCAN": 1.67, "PBEsol": 1.66, "RPBE": 1.36}, "r²SCAN Vineyard prefactor from form 1, THz": 16.0}, {"hop": 5, "from form": 1, "to form": 3, "moves": ["Cu goes 3.76 Å"], "saddle, eV": {"r²SCAN": 1.69, "PBEsol": 1.73, "RPBE": 1.41}, "r²SCAN Vineyard prefactor from form 1, THz": 4.1}], "directions": {"along [001]": {"note": "In r²SCAN the lowest routes run no nearer than 55° to this direction, and count by their component. To go straight that way takes a higher hop.", "the hops in one period of r²SCAN's route, each in some orientation and sense": [2, 1, 1, 2], "limiting hop": {"r²SCAN": 2, "PBEsol": 2, "RPBE": 2}, "migration barrier, eV": {"r²SCAN": 1.63, "PBEsol": 1.65, "RPBE": 1.37, "spread": "0.28 eV, or 18% of their mean size"}, "rates": {"r²SCAN unstable mode, i THz": 1.8, "r²SCAN Vineyard prefactor from form 1, in the fixed cell, THz": 4.1, "log10 of the passages over one such saddle each way, per second, over the number of defects in the lowest form": {"100 °C": {"r²SCAN": -9.4, "PBEsol": -9.7, "RPBE": -5.9, "spread": 3.8}, "300 °C": {"r²SCAN": -1.7, "PBEsol": -1.9, "RPBE": 0.6, "spread": 2.5}, "400 °C": {"r²SCAN": 0.4, "PBEsol": 0.3, "RPBE": 2.4, "spread": 2.1}}}, "log10 of the defect's own diffusion coefficient at 300 °C, in cm²/s": {"r²SCAN": -16.2, "PBEsol": -16.3, "RPBE": -13.7}, "limiting saddle, in r²SCAN": {"moving atoms": [{"element": "Cu", "off the straight line": 0.18, "neighbours": {"Cu": "1 at 2.27, 1 at 2.73", "Al": "1 at 2.34, 1 at 2.98"}, "Bader charge": -0.37}], "structure": {"elements, in order": "Al24Cu16Al36Cu25", "positions": [[11.7315, -4.7362, 6.5], [13.2267, -2.3681, 6.5], [0.0, 0.0, 6.5], [11.7315, -1.1841, 8.5509], [3.2434, 1.1841, 8.5509], [9.9833, -3.5522, 8.5509], [6.7399, 2.3681, 6.5], [8.2351, 4.7362, 6.5], [4.9917, 0.0, 6.5], [16.7232, -1.1841, 8.5509], [8.2351, 1.1841, 8.5509], [4.9917, 3.5522, 8.5509], [11.7315, 2.3681, 6.5], [13.2267, 4.7362, 6.5], [9.9833, 0.0, 6.5], [1.7482, -1.1841, 8.5509], [13.2267, 1.1841, 8.5509], [9.9833, 3.5522, 8.5509], [6.7399, -4.7362, 6.5], [8.2351, -2.3681, 6.5], [14.975, 0.0, 6.5], [6.7399, -1.1841, 8.5509], [18.2184, 1.1841, 8.5509], [4.9917, -3.5522, 8.5509], [4.1946, 2.3681, 6.5], [10.7803, -2.3681, 6.5], [14.1779, -1.1841, 8.5509], [10.7803, -5.9203, 8.5509], [9.1863, 2.3681, 6.5], [15.772, -2.3681, 6.5], [9.1863, 5.9203, 8.5509], [5.7887, 1.1841, 8.5509], [14.1779, 2.3681, 6.5], [10.7803, 4.7362, 6.5], [4.1946, -1.1841, 8.5509], [10.7803, 1.1841, 8.5509], [9.1863, -4.7362, 6.5], [5.7887, -2.3681, 6.5], [9.1863, -1.1841, 8.5509], [15.772, 1.1841, 8.5509], [11.7454, -4.7612, 10.6471], [13.2187, -2.3523, 10.6343], [-0.0064, -0.0019, 10.6223], [11.7666, -1.1609, 12.7031], [3.2344, 1.1907, 12.7702], [9.9743, -3.5729, 12.7226], [11.734, -4.7288, 14.7954], [13.2727, -2.3672, 14.7715], [0.0009, 0.0119, 14.9326], [6.7576, 2.3507, 10.6451], [8.2218, 4.7625, 10.6516], [4.9795, 0.0006, 10.6215], [16.7406, -1.1918, 12.781], [8.2276, 1.1999, 12.7886], [5.0023, 3.5604, 12.7221], [6.7338, 2.3716, 14.815], [8.2442, 4.7293, 14.8196], [4.9831, 0.0017, 14.911], [11.7448, 2.3455, 10.6474], [13.2061, 4.7571, 10.6433], [9.9743, -0.0006, 10.6331], [1.7477, -1.1971, 12.7815], [13.2196, 1.2067, 12.7839], [9.9799, 3.5534, 12.7388], [11.7149, 2.3707, 14.8186], [13.2076, 4.7303, 14.814], [9.9855, -0.0125, 14.9832], [6.7551, -4.7622, 10.651], [8.2211, -2.3465, 10.6539], [14.9811, 0.005, 10.614], [6.7182, -1.1597, 12.7333], [18.211, 1.2108, 12.8139], [4.9816, -3.561, 12.7178], [6.6998, -4.7586, 14.8412], [8.1407, -2.4058, 14.6546], [14.9733, -0.0002, 14.9163], [4.2272, 2.3836, 10.6446], [10.7478, -2.3825, 10.6448], [14.2333, -1.1387, 12.6705], [10.7426, -5.9605, 12.691], [4.2619, 2.384, 14.7476], [10.8312, -2.3419, 14.6206], [9.2197, 2.3863, 10.6507], [15.7446, -2.3792, 10.6409], [9.2217, 5.9651, 12.7018], [5.7503, 1.1636, 12.6838], [9.2484, 2.3708, 14.7718], [15.7269, -2.3829, 14.7595], [14.2065, 2.383, 10.6413], [10.7444, 4.719, 10.648], [4.2113, -1.1564, 12.6882], [10.7437, 1.1586, 12.6937], [14.2232, 2.3889, 14.7626], [10.7069, 4.7256, 14.7685], [9.2154, -4.7252, 10.6512], [5.7548, -2.3835, 10.6415], [9.2255, -1.1477, 12.7316], [15.7393, 1.1482, 12.6888], [9.2391, -4.6944, 14.8453], [5.6739, -2.3855, 14.7267], [-0.4063, 4.5577, 16.5011]]}}}, "across [001]": {"note": "In r²SCAN the lowest routes run no nearer than 35° to this direction, and count by their component. To go straight that way takes a higher hop.", "the hops in one period of r²SCAN's route, each in some orientation and sense": [2, 1, 1, 2], "limiting hop": {"r²SCAN": 2, "PBEsol": 2, "RPBE": 2}, "energies and rates": "the same as along [001]", "log10 of the defect's own diffusion coefficient at 300 °C, in cm²/s": {"r²SCAN": -16.4, "PBEsol": -16.6, "RPBE": -14.1}}}, "for reference, copper's adatom on (111), calculated alike": {"migration barrier, eV": {"r²SCAN": 0.05, "PBEsol": 0.05, "RPBE": 0.05}, "activation energy, with its formation, eV": {"r²SCAN": 0.94, "PBEsol": 0.99, "RPBE": 0.75}}, "doubts": ["Some of these results are doubtful; see the notes after them."], "notes_on_the_results": {"doubts": ["In r²SCAN the Al adatom on (11-20) forms for under 0.15 eV, so in equilibrium this face wouldn't stay as it was cut.", "In r²SCAN the Cu adatom on (11-20) forms for under 0.15 eV, so in equilibrium this face wouldn't stay as it was cut."]}, "run_times": ["r²SCAN relaxation of the crystal, and its stresses in each functional, in the DFT code (5 atoms): 95 s on 16 vCPUs (AMD EPYC).", "r²SCAN relaxation of the clean face in the DFT code (25 atoms): 68 s on 16 vCPUs (Intel Xeon).", "r²SCAN relaxation, 8 runs (100 to 101 atoms): 8 to 17 s each on one H100.", "r²SCAN single point, with a search for lower electronic states, in the DFT code, 11 runs (100 to 101 atoms): 24 to 32 s each on one H100.", "PBEsol single point, with a search for lower electronic states, in the DFT code, 11 runs (100 to 101 atoms): 14 to 27 s each on one H100.", "RPBE single point, with a search for lower electronic states, in the DFT code, 11 runs (100 to 101 atoms): 14 to 26 s each on one H100.", "r²SCAN vibrations in the DFT code (100 atoms): 53 s on one H100.", "search for forms and paths on a learned potential, 2 runs (101 atoms): 1,258 to 1,563 s each on 16 vCPUs (AMD EPYC, Intel Xeon).", "r²SCAN single points on proposed structures in the DFT code, 5 runs (101 atoms): 13 to 24 s each on one H100.", "r²SCAN climbing-image elastic band in the DFT code, 6 runs (101 atoms): 22 to 30 s each on one H100.", "r²SCAN vibrations, for some of the atoms, in the DFT code, 10 runs (101 atoms): 93 to 117 s each on one H100."]}